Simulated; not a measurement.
{"formula": "V2P5O16", "space_group": "P2/c", "property": "surface energy and work function", "of": {"face": "(0 1 1)", "termination": "O, with O (out of PO) at 0.42 Å, O at 0.62 Å, P (out of PO) at 1.12 Å and PO at 1.90 Å beneath it as cut"}, "method": {"name": "r²SCAN on a slab", "program": "dft", "known_error": "In our r²SCAN tests on four faces of Fe and Ni, work functions were 0.25 to 1.0 eV too low, and Fe's mean surface energy matched measurement; other magnets' are untested."}, "notes": ["The cut parts groups that share a corner in the crystal, and leaves the bridging O on only one of them. Such a face may bond again in a way that wasn't found, and lie much lower.", "The slab was started in the crystal's magnetic order, and no other was tried at the face.", "The surface stress is rough: in our test on one face of a metal, it went from 0.8 to 1.9 N/m with the mesh and the thickness.", "The moments are sizes, for each element's outermost atoms, however deep those lie. Each is within a sphere whose radius is about 0.4 of its atom's shortest bond, so a change in that bond at the face changes the value by that alone.", "The cut isn't flat, but goes round some atoms.", "The cut breaks 4.0 V–O (1.88 to 1.96 Å) and 2.0 P–O (1.61 Å) bonds per nm², for the two new faces together.", "The slab's atoms weren't shaken in DFT, so any distortion that orders the orbitals at the face may have been missed. In our tests with a U on six faces whose ions have a choice of orbitals, shaking lowered two surface energies, by 12 and 23%.", "The slab is bare and stoichiometric. A learned potential (PET-OMat) chose its cut and starting positions, from which r²SCAN relaxed it, with its middle held. A reconstruction may have been missed, and no other thickness was tried.", "The remaining notes are on the crystal's structure and ground state.", "Without a U, r²SCAN can turn an insulating oxide or halide with moments into a metal.", "r²SCAN can give a metal moments that are too large, or that the real one lacks, and can choose the wrong order."], "caution": "Some of these results are doubtful; see the notes after them.", "structure": {"cell": {"a": 5.036, "b": 6.719, "c": 18.824, "beta": 90}, "sites": [["V", "4g", 0.2463, 0.1798, 0.4063], ["P", "2e", 0, 0.2661, 0.25], ["P", "4g", 0.2473, 0.1252, 0.5765], ["P", "4g", 0.2604, 0.4617, 0.1304], ["O", "4g", 0.0352, 0.044, 0.9263], ["O", "4g", 0.0638, 0.3615, 0.0831], ["O", "4g", 0.1519, 0.1509, 0.304], ["O", "4g", 0.2007, 0.415, 0.212], ["O", "4g", 0.2234, 0.3069, 0.6319], ["O", "4g", 0.3378, 0.2106, 0.5064], ["O", "4g", 0.4386, 0.0171, 0.1113], ["O", "4g", 0.4517, 0.4168, 0.383]], "relaxed_in": "r²SCAN", "starting_structure": "a calculated one from the Materials Project", "slab": {"atoms": 92, "thickness_A": 12.7, "surface_cell": {"a": 5.04, "b": 19.99, "gamma": 90.0}}}, "values": {"surface_energy_J_per_m2": 0.95, "work_function_eV": 7.33, "tensile_surface_stress_averaged_over_directions_N_per_m": 0.5, "outer_atoms_move_out_from_slab_middle_A": {"O": 0.06}, "moment_within_spheres_of_topmost_atoms_μB": {"V": 1.23}, "their_moment_within_spheres_in_the_crystal_μB": {"V": 1.18}}, "ground_state": {"method": "r²SCAN", "program": "dft", "energy_above_hull_meV_per_atom": 0, "magnetic_order": "ferromagnetic", "kind_of_order_is_decided_in_this_method": false}, "notes_on_the_results": {"notes": ["Relaxing moves O atoms by up to 1.5 Å, so the values are of a face that has rearranged, and may no longer end as it was cut.", "In r²SCAN+U (U = 1 eV on V) the crystal is a metal. Here it's relaxed and cut without the U, which our slabs keep only for closed shells, or for magnets with a clear gap. The slab's d or f electrons may still have settled in other orbitals than the crystal's, which isn't checked directly.", "The remaining notes are on the crystal's structure and ground state.", "The magnetic order is undecided, since the lowest states are too close to rank with confidence.", "The ground state's Fermi level lies about 0.6 eV above a gap of about 1.8 eV, with 6 electrons between them for every 46 atoms, and about 0.2 eV below a gap of about 0.3 eV, with 2 holes between them for every 46 atoms."]}, "run_times": {"this_property": ["The learned potential PET-OMat, first guess at the structure, which DFT may not use (46 atoms): 14 s on 4 vCPUs (AMD EPYC).", "The learned potential PET-OMat, screening and relaxations of candidate slabs, 4 runs: from 4.5 min (at most 96 atoms, 1 face) to 21 min (at most 200 atoms, 9 faces) on 16 vCPUs (AMD EPYC), summing to 42 min.", "r²SCAN relaxation in a fixed cell, 4 runs (spin-polarised, cell with vacuum): from 3.9 min (92 atoms, 16 k-points, 9 steps) to 5.3 min (92 atoms, 16 k-points, 8 steps) on 16 vCPUs (AMD EPYC), summing to 19 min.", "r²SCAN single point, 4 runs (spin-polarised, cell with vacuum): from 3.7 min (46 atoms, 99 k-points) to 7.8 min (92 atoms, 33 k-points) on 16 vCPUs (AMD EPYC), summing to 20 min.", "r²SCAN single point (46 atoms, 396 k-points, spin-polarised): 2.5 min on 16 vCPUs (AMD EPYC 9R45).", "r²SCAN single point, 2 runs (46 atoms, spin-polarised): 7 s (330 k-points) and 12 s (363 k-points) on one H100 GPU.", "Together these used 22 vCPU-hours and 20 s of an H100.", "These runs were for 4 cuts of its faces together."]}}